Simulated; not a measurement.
{"formula": "CaMg4", "space_group": "I4/m", "property": "electric field gradients and quadrupole couplings", "method": {"name": "r²SCAN", "program": "dft", "known_error": "In our tests on 74 crystals, 83 quadrupole couplings of various elements lay typically 10% from the measured ones, and within 25% four times in five, though small ones can be far off."}, "notes": ["The gradients are for atoms at rest. Vzz is the tensor's principal value of largest size. A coupling is the size of eQVzz/h, for the isotope's tabulated quadrupole moment Q (Stone, IAEA, INDC(NDS)-0833, 2021)."], "caution": "Some of these results are doubtful; see the notes after them.", "values": {"sites": {"Ca": {"Vzz_1e21_V_per_m2": -0.91, "asymmetry": 0.0, "isotope": "43Ca", "quadrupole_coupling_size_MHz": 0.895, "highest_NQR_line_MHz": 0.192}, "Mg": {"Vzz_1e21_V_per_m2": 0.19, "asymmetry": 0.8, "Vzz_axis": "at right angles to c", "isotope": "25Mg", "quadrupole_coupling_size_MHz": 0.903, "highest_NQR_line_MHz": 0.247}}}, "structure": {"cell": {"a": 7.131, "c": 5.092}, "sites": [["Ca", "2a", 0, 0, 0], ["Mg", "8h", 0.1977, 0.4338, 0]], "relaxed_in": "r²SCAN", "starting_structure": "a calculated one from the Alexandria database"}, "ground_state": {"method": "r²SCAN", "program": "dft", "energy_above_hull_meV_per_atom": 67, "magnetic_order": "none"}, "notes_on_the_results": {"notes": ["At Ca, a coarser mesh of k-points may change the gradient by up to a quarter, or by 0.04 × 10²¹ V/m² where it is small.", "Where the asymmetry is near 1, Vzz's sign and axis say little."]}, "run_times": {"this_property": ["r²SCAN single point with electric field gradients, 2 runs (5 atoms): 6 s (2,048 k-points) and 8 s (3,072 k-points) on 16 vCPUs (AMD EPYC)."]}}